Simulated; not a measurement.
{"formula": "Sc2SiO5", "space_group": "C2/c", "property": "lattice thermal conductivity", "of": {"temperature_K": 600}, "method": {"name": "the phonons' Boltzmann equation with three-phonon, four-phonon and isotope scattering, and wave-like tunnelling between branches, on forces from r²SCAN", "program": "The DFT code, phono3py 4.13 and FourPhonon 1.3, with our own scripts for the force constants", "known_error": "In our test of r²SCAN near 300 K on 7 crystals with such strongly damped phonons, it was typically a factor of 1.4 from the measured value, and mostly too low."}, "notes": ["The crystal is taken as perfectly ordered, and any mixing of its elements on one kind of site, as in a solid solution, would usually lower the conductivity, and greatly if their masses differ widely.", "The conductivity is a mean over directions, for the perfect lattice as it is at 0 K, whether or not that survives to this temperature.", "The force constants were fitted to the forces in 70 randomly displaced supercells, with Born charges found by perturbation theory with r²SCAN.", "The strongest bonds set the cubic forces' share, which says little of a loosely held atom.", "The carriers' medians are weighted by the heat that each mode carries, and that of the free path needn't be the product of the other two. These medians follow whichever modes still carry the heat, so more scattering can raise them.", "Branches are counted from the lowest at each wavevector.", "The phonons' mesh has 210 wavevectors, and a listed mode's share of the heat is that of all its equivalent wavevectors together. The modes nearest Γ also stand for the longer waves that the mesh misses, so their shares, and those of the lowest frequencies, depend on the mesh.", "Tunnelling between branches is in the conductivity, and is left out of the shares of the heat and of the medians.", "The grains' walls are taken to scatter every phonon. The values by axis within one grain have the bulk crystal's tunnelling.", "An element's sites are numbered in the order in which the structure lists them.", "Wavevectors q are in the reciprocal axes of the conventional cell.", "The remaining notes are on the crystal's structure and ground state.", "The gap in r²SCAN is typically 20 to 30% too narrow, by our tests."], "caution": "Some of these results are doubtful; see the notes after them.", "values": {"conductivity_W_per_m_K": 2.4, "conductivity_by_axis_W_per_m_K": {"a": 2.7, "b": 2.3, "c": 2.4}, "principal_conductivities_W_per_m_K": [2.2, 2.3, 2.7], "isotopically_pure_conductivity_W_per_m_K": 2.4, "conductivity_in_100_nm_grains_W_per_m_K": 2.2, "conductivity_by_axis_within_one_100_nm_grain_W_per_m_K": {"a": 2.5, "b": 2.1, "c": 2.2}, "frequency_below_which_heat_is_carried_in_100_nm_grains_cm-1": {"50%": 79, "90%": 415}, "percent_of_heat_by_the_lowest_three_branches_in_100_nm_grains": 63, "lattice_thermal_diffusivity_mm2_per_s": 0.76, "isochoric_heat_capacity_MJ_per_m3_K": 3.15, "heat_carriers": {"median_free_path_nm": 8.7, "median_speed_km_per_s": 4.0, "median_lifetime_ps": 2.2, "percent_of_heat_capacity_that_carries_half_the_heat": 0.42}, "frequency_below_which_heat_is_carried_cm-1": {"50%": 77, "90%": 366}, "percent_of_heat_by_frequency_cm-1": {"0 to 100": 67, "100 to 200": 13, "200 to 300": 7, "300 to 400": 4, "400 to 500": 3, "500 to 600": 2, "over 600": 4}, "percent_of_heat_by_branch": {"1": 21, "2": 31, "3": 16, "4": 2, "5": 2, "6": 1, "7 to 96": 27}, "modes_that_carry_the_most_heat": [{"branch": 2, "at": "q = (0, 0, 1/5)", "equivalent_wavevectors": 2, "frequency_cm-1": 38, "speed_km_per_s": 5.4, "lifetime_ps": 9.1, "percent_of_heat": 4.0}, {"branch": 2, "at": "q = (1/3, 0, −1/5)", "equivalent_wavevectors": 2, "frequency_cm-1": 35, "speed_km_per_s": 4.5, "lifetime_ps": 11, "percent_of_heat": 3.6}, {"branch": 3, "at": "q = (1/3, 0, −1/5)", "equivalent_wavevectors": 2, "frequency_cm-1": 75, "speed_km_per_s": 7.3, "lifetime_ps": 3.7, "percent_of_heat": 3.3}, {"branch": 3, "at": "q = (1/3, 0, 0)", "equivalent_wavevectors": 2, "frequency_cm-1": 79, "speed_km_per_s": 7.7, "lifetime_ps": 3.3, "percent_of_heat": 3.1}, {"branch": 2, "at": "q = (1/3, 0, 0)", "equivalent_wavevectors": 2, "frequency_cm-1": 43, "speed_km_per_s": 4.5, "lifetime_ps": 9.2, "percent_of_heat": 3.0}, {"branch": 1, "at": "q = (1/3, 1/7, −1/5)", "equivalent_wavevectors": 4, "frequency_cm-1": 50, "speed_km_per_s": 4.5, "lifetime_ps": 5.4, "percent_of_heat": 2.9}, {"branch": 2, "at": "q = (0, 1/7, 0)", "equivalent_wavevectors": 2, "frequency_cm-1": 36, "speed_km_per_s": 4.8, "lifetime_ps": 8.6, "percent_of_heat": 2.8}, {"branch": 2, "at": "q = (0, 1/7, 1/5)", "equivalent_wavevectors": 4, "frequency_cm-1": 51, "speed_km_per_s": 4.5, "lifetime_ps": 5.3, "percent_of_heat": 2.7}], "heat_capacity_weighted_anharmonic_linewidth_percent_of_frequency": 5.8, "cubic_forces_at_classical_thermal_displacements_percent_of_harmonic": 19, "four_phonon_percent_of_heat_carrying_phonons_scattering": 14, "tunnelling_percent_of_conductivity": 48}, "structure": {"cell": {"a": 13.664, "b": 6.426, "c": 9.966, "beta": 121.01}, "sites": [["Sc", "8f", 0.0452, 0.2455, 0.4872], ["Sc", "8f", 0.1409, 0.1172, 0.8445], ["Si", "8f", 0.1812, 0.4024, 0.309], ["O", "8f", 0.0137, 0.0956, 0.8927], ["O", "8f", 0.0814, 0.4718, 0.1346], ["O", "8f", 0.1294, 0.2046, 0.3549], ["O", "8f", 0.2021, 0.156, 0.6878], ["O", "8f", 0.2025, 0.4164, 0.934]], "relaxed_in": "r²SCAN", "starting_structure": "a calculated one from the Materials Project"}, "ground_state": {"method": "r²SCAN", "program": "dft", "energy_above_hull_meV_per_atom": 15, "magnetic_order": "none"}, "notes_on_the_results": {"notes": ["The direction of the lowest principal value lies 3° from the normal to a and b.", "The conductivity would be 10% higher without four-phonon scattering, and unchanged in the relaxation-time approximation.", "Our own correction for the longest sound waves, which phono3py's mesh samples poorly, gives 10% of the conductivity.", "Tunnelling isn't calculated again for the mean values without four-phonon scattering, with one isotope of each element and in grains, but is held at 1.2 W/(m K).", "By the fitted force constants, the lowest optical mode at Γ is 116 cm⁻¹, with 53% of its kinetic energy on O (25% on O5 and 12% on O3) and 41% on Sc (31% on Sc2); and the lowest mode of the waves that double the cell, at q = (1, 0, 1/2), is 75 cm⁻¹, with 46% of its kinetic energy on Sc (30% on Sc2 and 16% on Sc1), 43% on O (15% on O5 and 10% on O3) and 11% on Si.", "At 600 K its phonons are strongly damped. Heat then also shifts their frequencies, which is left out, and can change the value by a third or more.", "A separate calculation of its harmonic spectrum, by frozen waves, found no imaginary mode at its own wavevectors."]}, "run_times": {"this_property": ["Drawing of randomly displaced supercells: 5 s on 4 vCPUs (AMD EPYC).", "r²SCAN single point, 68 runs: from 10 s (128 atoms, 2 k-points) to 52 s (160 atoms, 6 k-points) on 16 vCPUs (AMD EPYC), summing to 24 min.", "r²SCAN single point, 6 runs (96 atoms, 2 k-points): 25 to 29 s each on 4 vCPUs (AMD EPYC), summing to 2.8 min.", "r²SCAN DFPT permittivity and Born charges with their ground state (32 atoms, 30 k-points, further k-points of its own for the field's response): 18 s on 16 vCPUs (AMD EPYC).", "phono3py and FourPhonon, phonon Boltzmann transport with three-phonon scattering and randomly sampled four-phonon processes, after a fit of force constants to given forces (32 atoms, 210 three-phonon q-points): 11 min on 16 vCPUs (Intel Xeon).", "Together these used 9.5 vCPU-hours."]}}